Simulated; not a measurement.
{"material": "amorphous SiO₂/largely crystalline HfO₂ with an oxide layer of 75% P and 25% Sr", "family": "dipole layers between amorphous silica and largely crystalline hafnia", "design": {"dopant": "Sr", "codopant": "P", "share": 75}, "added_cations_1e14_per_cm2": {"P": 5.44, "Sr": 1.81}, "method": "Learned potentials made this structure. NEP89 quenched the two films, and PET-MAD relaxed them, and then, with every mass set to 25 u, melted the middle of the stack at 5000 K, held it at 3200 K for 4.5 ps, cooled it to 1400 K in 9 ps and then to 100 K, and relaxed it. r²SCAN at 500 eV (PAW, Γ point, dipole correction) then relaxed it for up to 12 steps, towards 0.12 eV/Å. Atoms tagged 0 stayed where the potentials put them, and those tagged 2 moved as one body. The undoped stacks' and crystalline oxides' values were calculated beforehand in the DFT code, with the same PAW files. A threshold shift is the vacuum step of a blank, which is the same stack with a layer of HfO₂, less this stack's. In trials with P alone, no chain of bonds joined the silica to the hafnia in 3 of 16 cells. The shift of such a cell is that of two separate faces with the oxide between them, and not of a bonded gate stack.", "check_against_measurements": "This method missed its check: for six elements, differences between mean shifts were 0.32 V off, where 0.25 was allowed and predicting no change gives 0.44. That supports a large change's direction, and not its size. The other quantities are unchecked. No measured shift was compared for P. Measured with Sr alone, in other stacks: the most negative of five caps of unknown dose (Kirsch et al., Applied Physics Letters, 2008), whose shifts were 0.25 to 0.6 V in size (Sivasubramani et al., VLSI Symposium 2007).", "limits": "There is no silicon channel, gate metal or fixed charge, and the layer was put at the interface by hand. The potentials have no explicit long-range electrostatics. PET-MAD's energies favour large dipoles more than r²SCAN's do, so it probably exaggerates differences between layers. The slab's free faces can set its gap. The melt's height is fixed by an assumed volume for each oxide, which the added thickness mostly repeats.", "note": "This is one small glass. Its step scatters from glass to glass by 0.6 to 1.2 V, depending on the layer, so only the mean of many is a prediction. A state's shares are as the DFT code divides it among the atoms, and another division would give other shares.", "zero_of_the_shifts": "The blank only adds HfO₂ to HfO₂, which should shift nothing, yet its vacuum step lies 0.26 ± 0.05 V from that of the stack with no layer, for an unknown cause. So the zero of these shifts is unsure by about that much, and those from the blank were mostly more negative than the measured ones.", "threshold_shift_of_all_cells_V": {"mean": -0.526, "standard_error": 0.096, "cells": 126, "mean_from_the_stack_with_no_layer": -0.262}, "r2SCAN": {"vacuum_step_hafnia_less_silica_eV": 0.899, "slab_gap_eV": 3.283, "highest_filled_state_shares": {"O": 0.96, "Si": 0.0, "Hf": 0.04, "Sr": 0.0, "P": 0.0}, "lowest_empty_state_shares": {"O": 0.71, "Si": 0.28, "Hf": 0.0, "Sr": 0.01, "P": 0.0}, "threshold_shift_V": -2.753, "largest_force_left_eV_per_angstrom": 0.156, "dopants": {"P": {"effective_coordination_number": 3.95, "oxygen_bond_angstrom": 1.539, "share_of_its_oxygens_on_Si": 0.04, "share_of_its_oxygens_on_Hf": 0.78}, "Sr": {"effective_coordination_number": 4.93, "oxygen_bond_angstrom": 2.525, "share_of_its_oxygens_on_Si": 0.3, "share_of_its_oxygens_on_Hf": 0.4}}, "Si_O_Si_bridges": 48, "oxygens_on_one_Si": 1, "O_O_bonds": 0}, "structure_from_the_learned_potentials": {"cell_angstrom": [10.5, 10.5, 30.0], "elements": "O O O O O O O O O O Si O O Si O Si O Si Si Si O O Si O Si Si O O O O O O O O O Si Si Si Si O O O O Si Si Si Si O O O O O O Si O Si Si Si O Si Si O O O Si O O O O O O O Hf O O Hf O O O Hf Hf O Hf O Hf Hf Hf Hf O Hf O O Hf O O O Hf Hf Hf O O O O O O O O O O O O Hf Hf O Hf Hf O O O Hf O O Hf O O O O O Hf O O O O O O Hf O O Hf O O O O Hf Sr O O Sr O O O O O O O O P P O P O O P O P O P O O", "tags": "0000001010011001100101110011100000010111111100110101001010111010101111111112112222111122112121221122222111122212112212111111212121221221221122221111111111111111111111111", "positions_angstrom": [[5.554, 1.892, 6.183], [6.562, 4.452, 5.675], [10.26, 9.547, 7.621], [0.335, 1.472, 8.739], [4.855, 10.169, 7.548], [3.696, 0.195, 5.207], [9.536, 4.613, 11.663], [0.95, 10.071, 5.294], [1.408, 8.611, 12.107], [6.982, 8.707, 7.649], [5.445, 3.518, 6.477], [3.31, 7.684, 13.421], [4.665, 1.079, 11.444], [2.313, 3.588, 6.111], [0.058, 5.784, 7.886], [3.627, 6.986, 9.556], [2.239, 5.754, 12.323], [0.138, 5.9, 6.272], [1.889, 1.726, 8.343], [4.462, 7.819, 12.329], [4.656, 7.613, 8.453], [2.104, 7.044, 8.981], [1.69, 7.264, 12.999], [7.968, 3.742, 9.625], [2.177, 0.62, 5.667], [10.296, 10.442, 8.949], [7.017, 4.323, 12.01], [2.087, 0.69, 11.965], [8.764, 2.179, 11.575], [8.821, 9.131, 5.59], [3.919, 3.954, 6.02], [5.776, 3.847, 8.067], [0.394, 7.495, 5.922], [2.238, 0.575, 7.276], [6.264, 9.827, 5.407], [5.698, 10.295, 11.366], [7.304, 8.705, 6.035], [3.174, 1.676, 11.156], [0.812, 6.087, 9.258], [0.046, 6.613, 12.885], [8.882, 0.12, 9.738], [6.389, 5.789, 9.987], [3.783, 7.92, 10.858], [2.603, 4.773, 11.067], [7.601, 5.665, 6.117], [6.919, 4.729, 8.871], [8.692, 0.584, 11.294], [5.204, 9.254, 12.514], [7.612, 5.646, 7.74], [3.78, 5.448, 10.14], [9.173, 5.46, 5.671], [9.991, 10.47, 12.085], [2.057, 3.175, 7.658], [10.387, 9.056, 6.078], [0.901, 9.808, 9.945], [5.102, 0.3, 6.063], [6.7, 5.879, 11.58], [5.566, 8.991, 8.413], [1.317, 4.746, 10.053], [0.969, 10.014, 11.536], [8.287, 3.652, 11.213], [7.103, 7.134, 5.58], [5.519, 6.582, 12.397], [1.957, 2.213, 5.245], [9.613, 6.275, 11.63], [1.336, 4.87, 5.761], [5.764, 9.596, 9.907], [8.069, 6.754, 11.8], [2.983, 3.254, 11.57], [10.219, 6.806, 10.233], [2.891, 1.577, 9.586], [7.216, 0.174, 11.778], [6.853, 10.227, 17.212], [3.025, 10.126, 19.444], [8.212, 6.932, 21.133], [1.336, 7.214, 23.261], [4.765, 7.053, 21.155], [0.312, 8.385, 16.696], [8.336, 5.849, 24.736], [10.086, 4.55, 24.365], [4.838, 1.965, 23.264], [4.838, 5.846, 24.733], [9.906, 7.949, 20.53], [0.962, 1.984, 21.013], [4.851, 3.156, 19.629], [0.116, 10.177, 17.634], [6.584, 9.798, 24.363], [6.589, 4.553, 24.364], [6.856, 4.078, 19.936], [6.607, 0.153, 20.785], [6.585, 8.326, 22.971], [1.399, 7.724, 21.126], [1.335, 1.964, 23.265], [9.949, 6.965, 18.888], [1.335, 8.654, 24.786], [8.334, 0.596, 24.74], [3.486, 5.787, 17.783], [10.015, 0.618, 20.692], [10.084, 9.8, 24.364], [3.087, 3.075, 22.979], [10.086, 3.076, 22.977], [8.333, 8.655, 24.783], [4.84, 3.406, 24.79], [4.082, 1.824, 15.494], [8.337, 1.798, 21.033], [4.657, 5.206, 19.327], [6.713, 7.176, 18.882], [4.833, 0.596, 24.735], [10.086, 8.325, 22.974], [3.086, 8.327, 22.973], [2.387, 9.814, 17.064], [8.336, 7.214, 23.258], [6.427, 6.051, 20.53], [0.171, 6.076, 15.853], [4.835, 7.214, 23.259], [3.087, 4.55, 24.366], [5.281, 1.826, 21.032], [1.337, 5.845, 24.734], [4.822, 9.828, 17.602], [9.952, 5.428, 17.754], [0.291, 9.606, 19.575], [6.902, 8.245, 16.635], [1.159, 3.1, 19.244], [1.542, 5.038, 18.318], [8.337, 3.407, 24.79], [8.511, 9.618, 20.807], [10.083, 5.797, 22.778], [3.455, 7.932, 18.634], [8.336, 1.963, 23.265], [6.97, 0.909, 18.894], [1.335, 3.403, 24.793], [3.078, 0.548, 22.779], [8.747, 9.958, 17.442], [3.086, 5.799, 22.779], [10.082, 0.547, 22.78], [3.368, 8.496, 20.74], [4.836, 8.654, 24.787], [6.583, 0.548, 22.779], [8.194, 2.735, 19.185], [5.097, 9.501, 20.83], [1.333, 0.595, 24.738], [6.588, 5.798, 22.776], [6.589, 3.076, 22.976], [3.084, 9.801, 24.364], [10.286, 4.291, 14.144], [7.962, 5.954, 17.102], [5.958, 3.442, 15.649], [2.573, 0.217, 14.735], [1.802, 2.242, 17.479], [7.84, 2.999, 17.21], [5.391, 6.293, 16.941], [8.236, 3.101, 14.691], [1.22, 7.927, 14.498], [2.969, 3.206, 19.868], [10.384, 3.523, 16.558], [9.711, 4.072, 19.254], [1.061, 7.335, 15.911], [4.591, 2.941, 16.337], [1.538, 2.7, 14.887], [0.892, 2.417, 16.234], [5.005, 2.458, 17.746], [0.277, 0.986, 16.042], [7.348, 2.661, 15.796], [10.014, 1.53, 18.835], [3.436, 9.468, 18.122], [3.726, 4.188, 16.5], [6.743, 6.886, 17.349], [6.986, 1.148, 15.785], [2.437, 6.953, 16.412]]}, "structure_after_r2SCAN": {"cell_angstrom": [10.5, 10.5, 30.0], "elements": "O O O O O O O O O O Si O O Si O Si O Si Si Si O O Si O Si Si O O O O O O O O O Si Si Si Si O O O O Si Si Si Si O O O O O O Si O Si Si Si O Si Si O O O Si O O O O O O O Hf O O Hf O O O Hf Hf O Hf O Hf Hf Hf Hf O Hf O O Hf O O O Hf Hf Hf O O O O O O O O O O O O Hf Hf O Hf Hf O O O Hf O O Hf O O O O O Hf O O O O O O Hf O O Hf O O O O Hf Sr O O Sr O O O O O O O O P P O P O O P O P O P O O", "tags": "0000001010011001100101110011100000010111111100110101001010111010101111111112112222111122112121221122222111122212112212111111212121221221221122221111111111111111111111111", "positions_angstrom": [[5.554, 1.892, 6.183], [6.562, 4.452, 5.675], [10.26, 9.547, 7.621], [0.335, 1.472, 8.739], [4.855, 10.169, 7.548], [3.696, 0.195, 5.207], [9.577, 4.567, 11.696], [0.95, 10.071, 5.294], [1.399, 8.709, 12.47], [6.982, 8.707, 7.649], [5.445, 3.518, 6.477], [3.346, 7.659, 13.424], [4.659, 1.055, 11.4], [2.313, 3.588, 6.111], [0.058, 5.784, 7.886], [3.618, 6.973, 9.542], [2.279, 5.742, 12.257], [0.138, 5.9, 6.272], [1.889, 1.726, 8.343], [4.467, 7.797, 12.303], [4.656, 7.613, 8.453], [2.097, 7.023, 8.965], [1.695, 7.128, 13.072], [7.981, 3.745, 9.618], [2.177, 0.62, 5.667], [10.296, 10.442, 8.949], [7.037, 4.298, 12.005], [2.039, 0.709, 11.887], [8.779, 2.175, 11.585], [8.821, 9.131, 5.59], [3.919, 3.954, 6.02], [5.776, 3.847, 8.067], [0.394, 7.495, 5.922], [2.238, 0.575, 7.276], [6.264, 9.827, 5.407], [5.693, 10.286, 11.359], [7.304, 8.705, 6.035], [3.164, 1.649, 11.145], [0.814, 6.057, 9.265], [0.068, 6.664, 12.865], [8.872, 0.15, 9.722], [6.398, 5.775, 9.99], [3.739, 7.903, 10.853], [2.63, 4.743, 11.027], [7.601, 5.665, 6.117], [6.919, 4.729, 8.871], [8.682, 0.578, 11.29], [5.219, 9.221, 12.483], [7.612, 5.646, 7.74], [3.796, 5.43, 10.09], [9.173, 5.46, 5.671], [9.952, 10.47, 12.11], [2.057, 3.175, 7.658], [10.387, 9.056, 6.078], [0.822, 9.733, 10.017], [5.102, 0.3, 6.063], [6.722, 5.856, 11.586], [5.566, 8.991, 8.413], [1.346, 4.702, 10.011], [0.946, 9.99, 11.621], [8.317, 3.652, 11.208], [7.103, 7.134, 5.58], [5.515, 6.559, 12.358], [1.957, 2.213, 5.245], [9.635, 6.223, 11.673], [1.336, 4.87, 5.761], [5.775, 9.578, 9.901], [8.09, 6.711, 11.808], [3.005, 3.236, 11.548], [10.223, 6.738, 10.249], [2.906, 1.577, 9.561], [7.202, 0.186, 11.76], [7.029, 9.134, 17.458], [3.242, 9.012, 19.718], [8.449, 5.836, 21.361], [1.586, 6.093, 23.496], [5.008, 5.935, 21.369], [0.533, 7.243, 16.958], [8.586, 4.727, 24.971], [10.336, 3.428, 24.6], [5.089, 0.844, 23.499], [5.089, 4.724, 24.968], [10.139, 6.878, 20.788], [1.186, 0.919, 21.214], [5.05, 2.065, 19.843], [0.28, 9.069, 17.882], [6.834, 8.677, 24.598], [6.839, 3.431, 24.598], [7.055, 2.99, 20.147], [6.837, -0.92, 21.021], [6.835, 7.204, 23.206], [1.636, 6.631, 21.358], [1.585, 0.842, 23.5], [10.159, 5.89, 19.145], [1.585, 7.533, 25.021], [8.584, -0.525, 24.975], [3.729, 4.747, 17.964], [10.24, -0.445, 20.929], [10.334, 8.678, 24.599], [3.337, 1.954, 23.214], [10.336, 1.954, 23.212], [8.583, 7.534, 25.018], [5.09, 2.284, 25.025], [4.203, 0.784, 15.684], [8.566, 0.732, 21.244], [4.846, 4.112, 19.49], [6.98, 6.032, 19.072], [5.083, -0.525, 24.97], [10.336, 7.204, 23.208], [3.336, 7.205, 23.208], [2.562, 8.765, 17.345], [8.586, 6.092, 23.493], [6.685, 4.96, 20.76], [0.435, 5.063, 15.854], [5.085, 6.092, 23.494], [3.337, 3.428, 24.601], [5.494, 0.745, 21.259], [1.587, 4.723, 24.969], [5.004, 8.742, 17.846], [10.24, 4.431, 17.918], [0.511, 8.532, 19.812], [7.079, 7.172, 16.843], [1.358, 2.046, 19.456], [1.757, 4.008, 18.464], [8.587, 2.285, 25.025], [8.737, 8.549, 21.047], [10.334, 4.675, 23.013], [3.646, 6.836, 18.84], [8.586, 0.842, 23.5], [7.153, -0.151, 19.11], [1.586, 2.282, 25.028], [3.329, -0.574, 23.014], [8.913, 8.811, 17.763], [3.336, 4.677, 23.014], [10.332, -0.574, 23.015], [3.618, 7.386, 21.004], [5.086, 7.532, 25.022], [6.833, -0.574, 23.014], [8.409, 1.661, 19.385], [5.362, 8.389, 21.037], [1.583, -0.526, 24.973], [6.838, 4.676, 23.011], [6.839, 1.955, 23.211], [3.335, 8.68, 24.599], [10.297, 3.218, 14.293], [8.228, 4.917, 17.222], [6.122, 2.325, 15.845], [2.673, -0.808, 15.007], [1.927, 1.266, 17.623], [8.006, 1.877, 17.399], [5.642, 5.187, 17.121], [8.36, 1.947, 14.861], [1.467, 7.148, 14.725], [3.168, 2.168, 20.053], [10.488, 2.518, 16.675], [9.915, 3.032, 19.36], [1.312, 6.322, 16.038], [4.737, 1.878, 16.538], [1.564, 1.596, 15.021], [0.971, 1.374, 16.409], [5.132, 1.382, 17.946], [0.375, -0.074, 16.314], [7.494, 1.528, 16.0], [10.218, 0.452, 19.054], [3.622, 8.38, 18.379], [3.907, 3.147, 16.662], [6.987, 5.795, 17.534], [7.146, 0.012, 15.996], [2.696, 5.915, 16.491]]}, "run_times": ["melt and quench of 2 cells with the learned potential PET-MAD, 64 runs (169 atoms): 3,320 to 8,867 s each on 4 vCPUs (AMD EPYC).", "r²SCAN relaxation, 127 runs (169 atoms): 142 to 1,340 s each on 16 vCPUs (AMD EPYC, Intel Xeon).", "HSE06 single point, 4 runs (169 atoms): 420 to 1,516 s each on 16 vCPUs (AMD EPYC, Intel Xeon)."]}